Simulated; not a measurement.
{"material": "Pnma GeSe(100) on P6₃/mmc MoSe₂(0001)", "family": "junctions of semiconductors and insulators", "design": {"substrate": "MoSe2", "film": "GeSe", "fit": 1}, "method": "One abrupt interface between two stoichiometric slabs in vacuum, at 0 K, with the film strained to the substrate. Indices are on the axes of each space group's standard setting. Each crystal was relaxed beforehand in r²SCAN+rVV10 in VASP. The learned potential PET-MAD ranked its faces and endings, and with D3 chose the arrangement, and but for magnetic metals and some other magnets set the film's thinning and inner displacements and each slab's far face, which DFT holds as they are. r²SCAN+rVV10 in our DFT code (PAW, 480 eV, dipole correction) relaxed up to 6 Å on each side of the interface, and the same atoms of each slab alone, for up to three pairs of endings. The values are those of the pair with the highest work of separation less the cost of its two cuts, which is the potential's less what the bare slabs gain in DFT. Band edges are those of the unstrained bulk crystals in HSE06, plus any spin–orbit shift from r²SCAN in VASP, lined up by the atoms' potentials in each slab's middle, and followed to the interface along any field there.", "check_against_measurements": {"summary": "The valence offsets were compared with published measurements on 103 pairs, whatever face was measured, and the conduction offsets on 40, many of them derived from measured gaps. They were 0.91 and 0.93 eV off (root mean square). Half of the valence offsets were within 0.38 eV, but 19 missed by over 1 eV, and the worst by 3.9 eV. Sorted afterwards, those with a face that is said to be made neutral by a partly filled plane, or with a warning of a field, did no better than predicting no change, and those with a gap of over 6 eV were about 1.2 eV off. The work and the dipole are unchecked. About a fifth of the library was added after this comparison: most of its magnets, ordered alloys and semimetals, every crystal of over 24 atoms, and those with Pr, Nd or a noble gas.", "properties": {"valence offset": {"bar": "missed, with a mean error in a change of 0.92 eV, against a bar of 0.35 and 1.76 for predicting no change", "least_change_taken_as_resolved": "0.95 eV"}, "conduction offset": {"bar": "missed, with a mean error in a change of 0.70 eV, against a bar of 0.35 and 1.42 for predicting no change", "least_change_taken_as_resolved": "0.95 eV"}}}, "warnings": ["Nothing tests how far the two crystals would react in time, or whether this interface could be grown. Other faces, endings or oxygen contents can give very different values."], "caution": "Some of these results are doubtful; see the notes after them.", "substrate": {"formula": "MoSe2", "space_group": "P6_3/mmc", "lattice_lengths_A": [3.31, 3.31, 13.126], "face": "(0001)", "cells_in_the_ending": 1, "outer_planes_before_relaxing": "Se, Mo at 1.7 Å", "on_the_relaxed_bare_face": "each element's outermost atom lies at a depth of 0.0 Å for Se and 1.7 Å for Mo", "hse06_gap_eV": 1.4, "r2scan_rvv10_gap_without_spin_orbit_coupling_eV": 1.0, "spin_orbit_coupling_included": true, "bare_ionisation_energy_eV": 5.4, "bare_electron_affinity_eV": 4.0}, "film": {"formula": "GeSe", "space_group": "Pnma", "lattice_lengths_A": [10.904, 3.785, 4.571], "face": "(100)", "cells_in_the_ending": 1, "outer_planes_before_relaxing": "GeSe, GeSe at 2.6 Å", "on_the_relaxed_bare_face": "each element's outermost atom lies at a depth of 0.0 Å for Ge and 0.2 Å for Se", "note": "The lattice lengths are the unstrained crystal's, and the bare levels the strained film's.", "hse06_gap_eV": 1.33, "r2scan_rvv10_gap_without_spin_orbit_coupling_eV": 1.04, "spin_orbit_coupling_included": true, "bare_ionisation_energy_eV": 4.88, "bare_electron_affinity_eV": 3.55}, "fit": "4 cells of GeSe(100) on 7 of MoSe₂(0001), with [021] along [5-4-10], in 66.4 Å² and 164 atoms; the film is strained by +0.2% and −4.2% in the plane and +1.2% along its normal", "values": {"valence_offset_eV": 0.49, "conduction_offset_eV": 0.42, "work_of_separation_J_per_m2": 0.42, "shortest_distance_across_A": 3.41, "interface_dipole_eV": -0.03, "alignment": "staggered (type II), with the lower conduction edge in MoSe₂ and the higher valence edge in GeSe"}, "standard_errors": {}, "definitions": {"valence_offset_eV": "The film's valence edge less the substrate's.", "conduction_offset_eV": "The film's conduction edge less the substrate's.", "work_of_separation_J_per_m2": "The energy to part the interface into two relaxed slabs, with the film still strained.", "shortest_distance_across_A": "The shortest distance between an atom of the substrate and one of the film.", "interface_dipole_eV": "How far joining raises the film's levels against the substrate's, from where a common vacuum level puts them."}, "search": ["the learned potential PET-MAD, with D3's dispersion, relaxed 32 placings, and has a work of separation of 0.39 J/m² for this one", "MoSe₂ ends, before relaxing and in one cell of its face, in Se, Mo at 1.7 Å", "GeSe ends, before relaxing and in one cell of its face, in GeSe, GeSe at 2.6 Å"], "other_endings": [], "bonding": "shortest distance across 3.41 Å (Ge–Se, the film's atom first); contacts within 1.17 times their covalent radii and 0.7 Å of both atoms' shortest: none", "structure": {"cell_A": [[-1.655, 8.6, 0.0], [-6.62, -5.733, 0.0], [0.0, 0.0, 64.8]], "symbols": "Se Mo Se Se Mo Se Se Mo Se Se Mo Se Se Mo Se Se Mo Se Se Mo Se Se Mo Se Se Mo Se Se Mo Se Se Mo Se Se Mo Se Se Mo Se Se Mo Se Se Mo Se Se Mo Se Se Mo Se Se Mo Se Se Mo Se Se Mo Se Se Mo Se Se Mo Se Se Mo Se Se Mo Se Se Mo Se Se Mo Se Se Mo Se Se Mo Se Ge Se Se Ge Ge Se Se Ge Ge Se Se Ge Ge Se Se Ge Ge Se Se Ge Ge Se Se Ge Ge Se Se Ge Ge Se Se Ge Ge Se Se Ge Ge Se Se Ge Ge Se Se Ge Ge Se Se Ge Ge Se Se Ge Ge Se Se Ge Ge Se Se Ge Ge Se Se Ge Ge Se Se Ge Ge Se Se Ge Ge Se Se Ge Ge Se Se Ge", "substrate_atoms": 84, "positions_from_the_learned_potential_A": [[-3.31, -1.91, 6.78], [-4.96, -0.96, 8.44], [-3.31, -1.91, 10.09], [-4.96, -0.96, 13.37], [-3.31, -1.91, 15.03], [-4.96, -0.96, 16.69], [-3.31, -1.91, 19.93], [-4.96, -0.96, 21.59], [-3.31, -1.91, 23.25], [-4.97, -0.96, 26.52], [-3.31, -1.92, 28.17], [-4.97, -0.97, 29.82], [-4.96, 0.96, 6.78], [-6.62, 1.91, 8.44], [-4.96, 0.95, 10.09], [-6.62, 1.91, 13.37], [-4.96, 0.96, 15.03], [-6.62, 1.91, 16.69], [-4.96, 0.96, 19.93], [-6.62, 1.91, 21.59], [-4.96, 0.96, 23.25], [-6.62, 1.9, 26.52], [-4.96, 0.95, 28.17], [-6.62, 1.9, 29.82], [-1.65, 0.96, 6.78], [-3.31, 1.91, 8.44], [-1.65, 0.95, 10.09], [-3.31, 1.91, 13.37], [-1.66, 0.96, 15.03], [-3.31, 1.91, 16.69], [-1.66, 0.96, 19.93], [-3.31, 1.91, 21.59], [-1.66, 0.96, 23.25], [-3.31, 1.9, 26.52], [-1.66, 0.95, 28.17], [-3.31, 1.9, 29.83], [-3.31, 3.82, 6.78], [-4.96, 4.78, 8.44], [-3.31, 3.82, 10.09], [-4.96, 4.78, 13.37], [-3.31, 3.82, 15.03], [-4.96, 4.78, 16.69], [-3.31, 3.82, 19.93], [-4.96, 4.78, 21.59], [-3.31, 3.82, 23.25], [-4.97, 4.77, 26.52], [-3.32, 3.81, 28.17], [-4.97, 4.77, 29.83], [-6.62, 3.82, 6.78], [-6.62, -3.82, 8.44], [-6.62, 3.82, 10.09], [-6.62, -3.82, 13.37], [-6.62, 3.82, 15.03], [-6.62, -3.82, 16.69], [-6.62, 3.82, 19.93], [-6.62, -3.82, 21.59], [-6.62, 3.82, 23.25], [-6.62, -3.83, 26.52], [-6.62, 3.81, 28.17], [-6.62, -3.83, 29.82], [-6.62, -1.91, 6.78], [-1.65, 4.78, 8.44], [-6.62, -1.91, 10.09], [-1.66, 4.78, 13.37], [-6.62, -1.91, 15.03], [-1.66, 4.78, 16.69], [-6.62, -1.91, 19.93], [-1.66, 4.78, 21.59], [-6.62, -1.91, 23.25], [-1.66, 4.77, 26.52], [-6.62, -1.92, 28.17], [-1.66, 4.77, 29.82], [-1.65, 6.69, 6.78], [-1.65, -0.96, 8.44], [-1.65, 6.69, 10.09], [-1.66, -0.96, 13.37], [-1.66, 6.69, 15.03], [-1.66, -0.96, 16.69], [-1.66, 6.69, 19.93], [-1.66, -0.96, 21.59], [-1.66, 6.69, 23.25], [-1.66, -0.96, 26.52], [-1.65, 6.68, 28.17], [-1.66, -0.96, 29.82], [-5.06, 0.1, 58.02], [-7.61, 0.41, 57.85], [-4.72, 0.41, 55.52], [-4.66, 2.96, 55.35], [-5.98, -0.67, 52.45], [-5.94, 1.87, 52.2], [-3.04, 1.87, 49.92], [-5.57, 2.2, 49.68], [-5.04, 0.12, 46.93], [-7.57, 0.45, 46.68], [-4.68, 0.45, 44.41], [-4.63, 2.99, 44.16], [-5.98, -0.67, 41.41], [-5.94, 1.87, 41.17], [-3.04, 1.87, 38.89], [-5.57, 2.2, 38.65], [-5.14, 0.16, 35.75], [-7.67, 0.47, 35.58], [-4.78, 0.47, 33.24], [-4.72, 3.02, 33.06], [-1.75, 2.97, 58.02], [-4.3, 3.28, 57.85], [-1.41, 3.27, 55.52], [-1.35, 5.83, 55.35], [-2.67, 2.2, 52.45], [-2.63, 4.74, 52.2], [-6.35, -1.0, 49.92], [-2.26, 5.06, 49.68], [-1.73, 2.99, 46.93], [-4.26, 3.31, 46.68], [-1.37, 3.32, 44.41], [-1.32, 5.86, 44.16], [-2.67, 2.2, 41.41], [-2.63, 4.74, 41.17], [-6.35, -1.0, 38.89], [-2.26, 5.06, 38.65], [-1.83, 3.03, 35.74], [-4.36, 3.34, 35.57], [-1.47, 3.33, 33.23], [-1.4, 5.9, 33.07], [-4.24, 5.84, 58.02], [-5.12, -2.46, 57.85], [-3.89, 6.14, 55.52], [-2.18, 0.1, 55.35], [-5.16, 5.06, 52.45], [-3.46, -1.0, 52.2], [-2.22, 7.6, 49.92], [-3.09, -0.67, 49.68], [-4.21, 5.86, 46.93], [-5.09, -2.42, 46.68], [-3.85, 6.18, 44.41], [-2.15, 0.13, 44.16], [-5.16, 5.06, 41.41], [-3.46, -1.0, 41.17], [-2.22, 7.6, 38.89], [-3.09, -0.67, 38.65], [-4.3, 5.9, 35.74], [-5.19, -2.4, 35.57], [-3.95, 6.2, 33.23], [-2.22, 0.17, 33.08], [-7.55, 2.97, 58.02], [-1.81, 0.41, 57.85], [-7.2, 3.27, 55.52], [-5.49, -2.77, 55.35], [-1.85, 7.93, 52.45], [-6.77, -3.86, 52.2], [-5.53, 4.74, 49.92], [-6.4, -3.54, 49.68], [-7.52, 2.99, 46.93], [-1.78, 0.45, 46.68], [-7.16, 3.32, 44.41], [-5.46, -2.74, 44.16], [-1.85, 7.93, 41.41], [-6.77, -3.86, 41.17], [-5.53, 4.74, 38.89], [-6.4, -3.54, 38.65], [-7.62, 3.03, 35.75], [-1.88, 0.47, 35.58], [-7.27, 3.33, 33.24], [-5.55, -2.71, 33.06]], "relaxed_positions_A": [[-3.31, -1.91, 6.78], [-4.96, -0.96, 8.44], [-3.31, -1.91, 10.09], [-4.96, -0.96, 13.37], [-3.31, -1.91, 15.03], [-4.96, -0.96, 16.69], [-3.31, -1.91, 19.93], [-4.96, -0.96, 21.59], [-3.31, -1.91, 23.25], [-4.97, -0.97, 26.52], [-3.31, -1.93, 28.18], [-4.97, -0.97, 29.84], [-4.96, 0.96, 6.78], [-6.62, 1.91, 8.44], [-4.96, 0.95, 10.09], [-6.62, 1.91, 13.37], [-4.96, 0.96, 15.03], [-6.62, 1.91, 16.69], [-4.96, 0.96, 19.93], [-6.62, 1.91, 21.59], [-4.96, 0.96, 23.25], [-6.62, 1.9, 26.52], [-4.96, 0.94, 28.18], [-6.62, 1.89, 29.84], [-1.65, 0.96, 6.78], [-3.31, 1.91, 8.44], [-1.65, 0.95, 10.09], [-3.31, 1.91, 13.37], [-1.66, 0.96, 15.03], [-3.31, 1.91, 16.69], [-1.66, 0.96, 19.93], [-3.31, 1.91, 21.59], [-1.66, 0.96, 23.25], [-3.31, 1.9, 26.52], [-1.66, 0.94, 28.18], [-3.31, 1.9, 29.84], [-3.31, 3.82, 6.78], [-4.96, 4.78, 8.44], [-3.31, 3.82, 10.09], [-4.96, 4.78, 13.37], [-3.31, 3.82, 15.03], [-4.96, 4.78, 16.69], [-3.31, 3.82, 19.93], [-4.96, 4.78, 21.59], [-3.31, 3.82, 23.25], [-4.97, 4.76, 26.53], [-3.32, 3.81, 28.18], [-4.97, 4.76, 29.84], [-6.62, 3.82, 6.78], [-6.62, -3.82, 8.44], [-6.62, 3.82, 10.09], [-6.62, -3.82, 13.37], [-6.62, 3.82, 15.03], [-6.62, -3.82, 16.69], [-6.62, 3.82, 19.93], [-6.62, -3.82, 21.59], [-6.62, 3.82, 23.25], [-6.62, -3.83, 26.52], [-6.62, 3.81, 28.18], [-6.62, -3.83, 29.84], [-6.62, -1.91, 6.78], [-1.65, 4.78, 8.44], [-6.62, -1.91, 10.09], [-1.66, 4.78, 13.37], [-6.62, -1.91, 15.03], [-1.66, 4.78, 16.69], [-6.62, -1.91, 19.93], [-1.66, 4.78, 21.59], [-6.62, -1.91, 23.25], [-1.66, 4.76, 26.52], [-6.62, -1.93, 28.18], [-1.66, 4.77, 29.83], [-1.65, 6.69, 6.78], [-1.65, -0.96, 8.44], [-1.65, 6.69, 10.09], [-1.66, -0.96, 13.37], [-1.66, 6.69, 15.03], [-1.66, -0.96, 16.69], [-1.66, 6.69, 19.93], [-1.66, -0.96, 21.59], [-1.66, 6.69, 23.25], [-1.66, -0.97, 26.52], [-1.65, 6.68, 28.18], [-1.65, -0.97, 29.83], [-5.2, 0.17, 57.92], [-7.75, 0.48, 57.75], [-4.86, 0.48, 55.43], [-4.8, 3.03, 55.25], [-6.12, -0.6, 52.35], [-6.08, 1.94, 52.1], [-3.18, 1.94, 49.83], [-5.71, 2.27, 49.58], [-5.18, 0.19, 46.83], [-7.71, 0.52, 46.58], [-4.82, 0.52, 44.31], [-4.77, 3.06, 44.07], [-6.12, -0.6, 41.32], [-6.08, 1.94, 41.07], [-3.18, 1.94, 38.79], [-5.71, 2.27, 38.55], [-5.12, 0.16, 35.72], [-7.66, 0.47, 35.53], [-4.77, 0.48, 33.22], [-4.72, 3.03, 33.04], [-1.89, 3.04, 57.92], [-4.44, 3.35, 57.75], [-1.55, 3.34, 55.43], [-1.49, 5.9, 55.25], [-2.81, 2.27, 52.35], [-2.77, 4.81, 52.1], [-6.49, -0.93, 49.83], [-2.4, 5.13, 49.58], [-1.87, 3.06, 46.83], [-4.4, 3.38, 46.58], [-1.51, 3.39, 44.31], [-1.46, 5.93, 44.07], [-2.81, 2.27, 41.32], [-2.77, 4.81, 41.07], [-6.49, -0.93, 38.79], [-2.4, 5.13, 38.55], [-1.81, 3.03, 35.72], [-4.35, 3.34, 35.53], [-1.46, 3.34, 33.21], [-1.39, 5.9, 33.04], [-4.38, 5.91, 57.92], [-5.26, -2.39, 57.75], [-4.03, 6.21, 55.43], [-2.32, 0.17, 55.25], [-5.3, 5.13, 52.35], [-3.6, -0.93, 52.1], [-2.36, 7.67, 49.83], [-3.23, -0.6, 49.58], [-4.35, 5.93, 46.83], [-5.23, -2.35, 46.58], [-3.99, 6.25, 44.31], [-2.29, 0.2, 44.07], [-5.3, 5.13, 41.32], [-3.6, -0.93, 41.07], [-2.36, 7.67, 38.79], [-3.23, -0.6, 38.55], [-4.29, 5.9, 35.71], [-5.17, -2.39, 35.53], [-3.93, 6.21, 33.2], [-2.22, 0.18, 33.04], [-7.69, 3.04, 57.92], [-1.95, 0.48, 57.75], [-7.34, 3.34, 55.43], [-5.63, -2.7, 55.25], [-1.99, 8.0, 52.35], [-6.9, -3.79, 52.1], [-5.67, 4.81, 49.83], [-6.54, -3.47, 49.58], [-7.66, 3.06, 46.83], [-1.92, 0.52, 46.58], [-7.3, 3.39, 44.31], [-5.6, -2.67, 44.07], [-1.99, 8.0, 41.32], [-6.9, -3.79, 41.07], [-5.67, 4.81, 38.79], [-6.54, -3.47, 38.55], [-7.61, 3.02, 35.73], [-1.87, 0.47, 35.54], [-7.25, 3.34, 33.22], [-5.54, -2.71, 33.03]], "largest_force_eV_per_A": 0.019}, "notes_on_the_results": {"warnings": ["The calculated cell of GeSe differs in shape from its measured one by over 5%, so the fit and the strains may not be the real crystal's."]}, "run_times": ["structure search with the learned potential PET-MAD and D3 (164 atoms): 164 s on 16 vCPUs (Intel Xeon).", "r²SCAN+rVV10 potentials and edges of a bulk crystal in our DFT code, 2 runs (6 to 8 atoms): 5 to 7 s each on 16 vCPUs (AMD EPYC).", "HSE06 band edges of a bulk crystal in our DFT code, 2 runs (6 to 8 atoms): 9 to 10 s each on 16 vCPUs (AMD EPYC).", "r²SCAN+rVV10 relaxation of a slab in our DFT code, 3 runs (80 to 164 atoms): 42 to 258 s each on 16 vCPUs (AMD EPYC).", "r²SCAN+rVV10 single point of a slab in our DFT code (164 atoms): 369 s on 60 vCPUs (Intel Xeon).", "r²SCAN+rVV10 single point of a slab in our DFT code, 2 runs (80 to 84 atoms): 70 to 81 s each on 16 vCPUs (AMD EPYC)."]}